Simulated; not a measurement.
{"formula": "CsRb2CaBr5", "space_group": "Immm", "property": "spin–orbit splittings at the band edges", "method": {"name": "r²SCAN with spin–orbit coupling", "program": "dft", "known_error": "In our tests on 11 semiconductors with no atom heavier than tellurium, r²SCAN's split-off energies were typically 5% under the measured ones (in Carrier and Wei, arXiv:cond-mat/0403409), while its gaps are usually too narrow, and its spin splittings have had only one test against measurement (Sakano et al., arXiv:1205.3005)."}, "notes": ["The bands, and so the gap, were made self-consistent with spin–orbit coupling, with no atom moved.", "The crystal has an inversion, which with time reversal keeps every level twofold, so no band's spins are split.", "The remaining notes are on the crystal's structure and ground state.", "The gap of a halide in r²SCAN+rVV10 is typically 25 to 35% too narrow, by our tests."], "values": {"r²SCAN_gap_without_the_coupling_eV": 4.66, "r²SCAN_gap_with_the_coupling_eV": 4.6, "valence_top_at": "Γ", "conduction_bottom_at": "Γ", "valence_spin_splitting_meV": 0, "valence_spin_splitting_coefficient_α_eV_Å": 0, "conduction_spin_splitting_meV": 0, "conduction_spin_splitting_coefficient_α_eV_Å": 0}, "structure": {"cell": {"a": 5.492, "b": 7.955, "c": 16.292}, "sites": [["Cs", "2a", 0, 0, 0], ["Rb", "4j", 0.5, 0, 0.2938], ["Ca", "2c", 0.5, 0.5, 0], ["Br", "2d", 0.5, 0, 0.5], ["Br", "8l", 0, 0.2492, 0.372]], "relaxed_in": "r²SCAN+rVV10", "starting_structure": "a calculated one from the Alexandria database"}, "ground_state": {"method": "r²SCAN+rVV10", "program": "dft", "energy_above_hull_meV_per_atom": 27, "magnetic_order": "none"}, "notes_on_the_results": {"notes": ["Without the coupling, neither edge is a threefold level that lies clear of the other bands, so no split-off energy is given."]}, "run_times": {"this_property": ["r²SCAN single point, 2 runs (9 atoms): 4 s (24 k-points) and 9 s (120 k-points) on 4 vCPUs (AMD EPYC).", "r²SCAN single point with band energies, 2 runs (9 atoms, 24 k-points): 7 s (bands at 8 k-points) and 11 s (bands at 45 k-points) on 4 vCPUs (AMD EPYC).", "r²SCAN+SOC single point with band energies (9 atoms, 24 k-points, with a search for the band edges over many further k-points): 16 s on 16 vCPUs (Intel Xeon).", "Together these used 6.3 vCPU-minutes."]}}